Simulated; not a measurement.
{"formula": "C6H8N2NiO4S", "space_group": "Cmcm", "property": "magnetic ground state among collinear orders", "method": {"name": "r²SCAN+rVV10", "program": "dft", "known_error": "On insulators without a U in our tests, it told rightly whether a magnet has a net moment or is an antiferromagnet in 124 of 135, missed measured ordered moments by 0.4 μB on average, and gave an order to 9 of 22 that really have none. Its competing phases and elements may have used one too. Put on one zero, their energies agreed within 0.13 meV per atom in nine of ten, but about one magnetic run in fifty ended in another state."}, "notes": ["The moments are spins alone, and a site's is that within a sphere whose radius is about 0.4 of its atom's shortest bond.", "Without a U, the gap in r²SCAN+rVV10 of a compound with moments on an open d shell can be several times too narrow."], "caution": "Some of these results are doubtful; see the notes after them.", "values": {"magnetic_order": "antiferromagnetic", "kind_of_order_is_decided_in_this_method": true, "net_moment_μB_per_formula_unit": 0.0, "site_moments_μB": {"Ni": [1.6, -1.6]}, "list_of_orders": [{"order": "the ground state's order (spins opposed in half of the Ni–Ni pairs at 4.81 Å and all at 8.13 Å)", "energy_meV_per_magnetic_atom": -20}, {"order": "spins opposed in half of the Ni–Ni pairs at 4.81 Å and half at 8.13 Å", "energy_meV_per_magnetic_atom": -14.8}, {"order": "spins opposed in none of the Ni–Ni pairs at 4.81 Å and all at 8.13 Å", "energy_meV_per_magnetic_atom": -10.7}, {"order": "spins opposed in all of the Ni–Ni pairs at 4.81 Å and all at 8.13 Å", "energy_meV_per_magnetic_atom": -9.7}, {"order": "parallel spins", "energy_meV_per_magnetic_atom": 0}]}, "structure": {"cell": {"a": 6.426, "b": 7.149, "c": 16.232}, "sites": [["N", "8f", 0, 0.1974, 0.1502], ["H", "16h", 0.1283, 0.2799, 0.1565], ["H", "16h", 0.1678, 0.4084, 0.5654], ["Ni", "4c", 0, 1.0182, 0.25], ["C", "8f", 0, 0.1006, 0.0734], ["C", "16h", 0.1873, 0.0498, 0.0366], ["O", "8f", 0, 0.2414, 0.6771], ["O", "8g", 0.1829, 0.5064, 0.25], ["S", "4c", 0, 0.633, 0.25]], "relaxed_in": "r²SCAN+rVV10", "starting_structure": "a measured one from the Crystallography Open Database"}, "ground_state": {"method": "r²SCAN+rVV10", "program": "dft", "energy_above_hull_meV_per_atom": 160}, "notes_on_the_results": {"notes": ["By their coarse meshes of k-points, the list's energies can be several meV off.", "Spins are opposed in half of the Ni–Ni pairs at 4.81 Å and in all at 6.43 Å. The spins form alternating (112) layers, 4.1 Å apart.", "This is the lowest state found from ten collinear starts. The list's distances and energies, per Ni, are from rougher runs with fewer k-points, on the structure relaxed from parallel spins. With the two compared states relaxed and with the full k-points, this state lies 20 meV per Ni below parallel spins. The list leaves out further states, from −9.5 up."]}}